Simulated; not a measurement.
{"fragment": "Co(CO)3(NO)", "formula": "CoC3NO4", "covered_by": "Al*, 13 in the cell, or 14.3 a nm²", "face": "CoAl(110)", "about": "Part of a network of reactions for the thermal atomic layer deposition of CoAl on itself. The slab was cut from the crystal at rev-vdW-DF2's lattice (a = 2.839 Å), and is 6.2 Å thick, with its lowest 50% of atoms held and Al and Co outermost. It's the face that NiAl and RhAl have lowest in rev-vdW-DF2, and its surface energy is 5% above that of CoAl's own lowest, (210), at the middle of the film's range of chemical potentials. In rev-vdW-DF2's tests of this slab with Cl, CO and an adatom, a finer k-mesh than the energies' moved an energy of adsorption by up to 0.02 eV (0.8%), a wider cell (where the site was the same) by 0.006 eV (0.3%), and more held layers by 0.04 eV (1.9%), where the percentages are of those energies' mean size. The clean slab has no moment in rev-vdW-DF2, but r²SCAN+rVV10 has a magnetic state that is 41 meV an atom lower, which isn't used.", "method": "Plane-wave PAW DFT in our DFT code. rev-vdW-DF2 made the structures and vibrations, from starts that learned potentials proposed, and r²SCAN+rVV10, optB88-vdW and RPBE are single points on those structures. optB88-vdW is close kin to rev-vdW-DF2, so their agreement shows little. RPBE has no dispersion, so it binds large fragments too weakly, to the slab and to each other. A star marks what is adsorbed. Energies are electronic, with no zero-point energy unless they say so. PET-MAD ran with D3 dispersion. The slab is Al32Co32, with its lowest 32 atoms held, in a cell of 0.91 nm² by 25 Å, with a dipole correction. Its k-mesh is 2×2 shifted for structures and 3×3 shifted for energies, which are extrapolated from a Gaussian smearing of 0.2 eV. Each energy had a search for lower electronic states. rev-vdW-DF2's also tested for a magnet, and the other methods have spin only where it found one. In a bond or a structure the slab's atoms are marked (s) and the layer's (l), and z is from the slab's highest atom under the layer alone. Atoms count as bonded within 1.22 times the sum of their covalent radii plus 0.1 Å, and hollows of different stacking aren't told apart. Wavenumbers are with the slab held still, so by the reduced mass the stretch of a bond to one of its atoms is too low, by up to about half where that atom is much the lighter. The layer is held still too, so the stretch of a heavy atom's bond to one of its light atoms can be several times too low. The layer serves as the surface. Its atoms stay near their places in the lowest arrangement found in which all touch the slab, and none of the slab's moves by over about 1.8 Å. Each energy is taken against that layer alone. Whatever the equation names is added to the whole layer. Whether such a layer would form, or last at a process's temperature, isn't tested here.", "the_layer_alone_in_rev-vdW-DF2": {"copies_by_their_bonds": {"Al to 2 Al and 2 Co": 8, "Al to 2 Al": 3, "no bond to the slab": 2}, "contacts_of_bonding_length_between_copies": {"Al–Al": 30}}, "known_errors": ["Against 9 binding energies of H, O and small molecules on Ru, Rh and Ir, derived from measurements, the mean absolute error was 0.33 eV (29% of the mean size) in rev-vdW-DF2, 0.49 (43%) in r²SCAN+rVV10, 0.33 (29%) in optB88-vdW and 0.29 (25%) in RPBE. In rev-vdW-DF2, all of them were too strong. RPBE's error is mostly that of NH₃ and two alkanes, which it binds too weakly or not at all. In rev-vdW-DF2, 7 differences between them of over 0.2 eV (0.61 on average) were 25% off, and 100% had the right sign. So rev-vdW-DF2 missed our pass mark (0.2 eV and 25%, with differences under 50% off and 85% right in sign). Trends between faces are barely tested. No measured case had a halogen, a precursor or a large ligand, or was on Mo or a compound.", "In all 26 whole reactions that were checked against tabulated enthalpies (of metal halides, carbonyls and RuO₄), all four methods put the way from the gaseous precursor to the film too far uphill, by a mean 1.6 to 1.9 eV a molecule (47% to 57% of the mean size). Their spread doesn't show this error, and how it's shared among the steps is unknown.", "That check is of clean faces. Among spectators only two values were checked, water's binding among O on Ru and CO's barrier to burning among O on Rh (with 0.44 of a layer, against the measured 0.5), and the mean absolute error was 0.18 eV (20% of the mean size) in rev-vdW-DF2, 0.33 (37%) in r²SCAN+rVV10, 0.18 (21%) in optB88-vdW and 0.27 (30%) in RPBE. These are too few for a pass.", "A lower arrangement may exist. A fragment that is no step's reactant has seldom had such a start.", "Of 161 random states and tops on covered faces, a search twice as long from another seed found one lower by over 0.1 eV for 29 (18%), by 1.12 eV at most, and only a higher one for 25. It found one for 1 of the 2 that had none.", "In 14 random cases with no spin in the narrower cells, VASP's r²SCAN+rVV10 gave the saddles' heights over their two ends within 0.008 eV of this program's on average (1.0% of their mean size), and 0.04 eV at worst."], "search": "The learned potential PET-MAD relaxed 112 starts, and then 96 changes to the lowest. The starts brought the free molecule down onto the layer, and as that could bond its centre to the surface, 72 more were docked. Another learned potential relaxed the lowest again, with more starts. DFT relaxed 5 of the proposed structures.", "reaction": "Co(CO)3(NO)(g) → Co(CO)3(NO)*", "its_energy_eV": {"covered": {"rev-vdW-DF2": -2.87, "r²SCAN+rVV10": -3.17, "optB88-vdW": -3.0, "RPBE": -1.43, "range": "1.74 eV, 66% of their mean size (0.30 eV without RPBE)", "signs": "agree"}, "clean": {"rev-vdW-DF2": -2.85, "r²SCAN+rVV10": -3.2, "optB88-vdW": -2.87, "RPBE": -1.1}}, "rise_from_the_clean_face_eV": {"rev-vdW-DF2": -0.02, "r²SCAN+rVV10": 0.03, "optB88-vdW": -0.13, "RPBE": -0.33, "range": "0.36 eV, 282% of their mean size (0.16 eV without RPBE)", "signs": "too near zero to tell"}, "in_rev-vdW-DF2": {"bonded": "Co to 2 Al; N to 2 Al; O to 2 Al", "bonded_on_the_clean_face": "Co to 2 Al and 2 Co; C to 1 Co; N to 1 Al and 1 Co; O to 1 Al and 1 Co", "bonds_to_the_slab_Å": {"Co1–Al(l)": [2.5, 2.67], "N8–Al(l)": [1.89, 1.9], "O9–Al(l)": [1.85, 1.99]}, "own_bonds_Å": {"Co1–C2": 1.79, "C2–O3": 1.15, "Co1–C4": 1.75, "C4–O5": 1.16, "Co1–C6": 1.8, "C6–O7": 1.16, "Co1–N8": 2.01, "N8–O9": 1.56}, "bader_charge_e": "not given, as its basins were doubtful", "work_function_eV": {"the_layer_alone": 4.09, "with_it": 4.84}, "wavenumbers_cm-1": "28 39 56 70 81 93 102 121 145 287 303 323 365 395 443 456 462 467 487 517 528 540 546 668 1945 1969 2021", "structure_Å": "Co1 0.00 0.00 4.32; C2 0.02 -1.44 5.37; O3 0.01 -2.37 6.06; C4 -1.57 0.60 4.82; O5 -2.58 0.93 5.28; C6 1.11 1.19 5.09; O7 1.69 1.95 5.75; N8 1.06 -0.83 2.83; O9 1.91 -2.10 3.14; Al(l) -0.69 -1.38 2.35; Al(l) -1.02 1.19 2.16; Al(l) 2.07 0.66 2.25; Al(l) 1.06 -3.52 2.03; Al(l) 3.41 -1.89 2.08"}, "doubts": ["Some of these results are doubtful; see the notes after them."], "notes_on_the_results": {"doubts": ["Co(CO)3(NO)* moves an atom of the slab or the layer by 1.6 Å, so it doesn't simply lie on the face as that was cut.", "In rev-vdW-DF2 4 of 5 starts of Co(CO)3(NO)* didn't stay as they were. The lowest of those became CoN(CO)3* + O*, 3.53 eV below the given state, which may be short-lived.", "In rev-vdW-DF2 3 of 6 starts of Co(CO)3(NO)* on the clean face didn't stay as they were. The lowest of those became CoN(CO)3* + O*, 1.91 eV below the given state, which may be short-lived."]}, "run_times": ["a search for a fragment's layers with the learned potential PET-MAD (84 atoms): 1,540 s on 16 vCPUs (AMD EPYC).", "anneals by molecular dynamics, and relaxations with a learned potential, and not DFT (77 atoms): 107 s on one shared H100.", "relaxations with a learned potential, and not DFT, 2 runs (77 to 86 atoms): 1 to 11 s each on one shared H100.", "rev-vdW-DF2 relaxation of a slab in our DFT code, 10 runs (77 to 86 atoms): 40 to 557 s each on 16 vCPUs (AMD EPYC, Intel Xeon).", "rev-vdW-DF2 single point on a slab in our DFT code, with a search for lower electronic states, 4 runs (77 to 86 atoms): 25 to 726 s each on 16 vCPUs (AMD EPYC).", "a search for a fragment's poses with the learned potential PET-MAD (86 atoms): 1,264 s on 16 vCPUs (AMD EPYC).", "r²SCAN+rVV10 single point on a slab in our DFT code, with a search for lower electronic states, 2 runs (77 to 86 atoms): 95 to 115 s each on 16 vCPUs (AMD EPYC).", "optB88-vdW single point on a slab in our DFT code, with a search for lower electronic states, 2 runs (77 to 86 atoms): 29 to 49 s each on 16 vCPUs (AMD EPYC).", "RPBE single point on a slab in our DFT code, with a search for lower electronic states, 2 runs (77 to 86 atoms): 29 to 32 s each on 16 vCPUs (AMD EPYC, Intel Xeon).", "rev-vdW-DF2 force constants of an adsorbate by finite differences in our DFT code, 2 runs (86 atoms): 389 to 575 s each on 16 vCPUs (AMD EPYC, Intel Xeon)."]}